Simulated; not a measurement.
{"formula": "CuGeSiP3", "space_group": "Cm", "property": "shifts of the vibrations at Γ with pressure", "method": {"name": "harmonic modes at Γ, from force constants by perturbation theory in r²SCAN, in cells with 2% less and more volume, with the shape and atoms relaxed", "program": "The DFT code, with our own scripts for the modes and their slopes", "known_error": "In our only test on a metal, Sb, the slope was nearly twice the measured one, while in 14 insulators without moments, half of 62 measured slopes, all under 10 cm⁻¹ per GPa, were met within 0.4."}, "notes": ["A Grüneisen parameter is −d ln ν/d ln V, and a slope is that times the frequency over the bulk modulus, both at zero pressure and 0 K.", "In our tests, two codes' Grüneisen parameters differed by up to 0.15 for lines above 170 cm⁻¹, and mostly by up to 0.4 for those from 90 to 150, and none under 90 was compared. For a line near 90 cm⁻¹ that pressure softens fast, they were −5.9 and −4.4.", "In our tests on 20 non-magnetic metals in r²SCAN, 1.5 times the k-points along each axis changed the highest line's Grüneisen parameter by 3% or less in 18, and by 10 and 14% in the other two.", "The cell's angles change too, so the axes' changes needn't add up to the volume's.", "The k-points can move a metal's low modes far: in our tests a denser mesh raised one by half in one metal, and made a large imaginary one real in another."], "caution": "Some of these results are doubtful; see the notes after them.", "values": {"highest_mode_slope_cm-1_per_GPa": 6.2, "highest_mode_gruneisen_parameter": 1.21, "least_gruneisen_parameter_of_modes_from_50_cm-1": -1.6, "modes": [{"frequency_cm-1": 89, "symmetry": "A″", "allowed_in": "Raman and infrared", "gruneisen_parameter": -1.6, "slope_cm-1_per_GPa": -1.5, "kinetic_energy_and_motion": "Cu 48%, P 27%, Ge 22%"}, {"frequency_cm-1": 142, "symmetry": "A″", "allowed_in": "Raman and infrared", "gruneisen_parameter": -0.6, "slope_cm-1_per_GPa": -0.9, "kinetic_energy_and_motion": "P 39%, Si 34%, Ge 26%"}, {"frequency_cm-1": 157, "symmetry": "A′", "allowed_in": "Raman and infrared", "gruneisen_parameter": 0.8, "slope_cm-1_per_GPa": 1.2, "kinetic_energy_and_motion": "Cu 53%, Ge 28%"}, {"frequency_cm-1": 166, "symmetry": "A′", "allowed_in": "Raman and infrared", "gruneisen_parameter": 0.9, "slope_cm-1_per_GPa": 1.5, "kinetic_energy_and_motion": "Cu 50%, Ge 29%"}, {"frequency_cm-1": 239, "symmetry": "A′", "allowed_in": "Raman and infrared", "gruneisen_parameter": 1.09, "slope_cm-1_per_GPa": 2.7, "kinetic_energy_and_motion": "P 32%, Si 26%, Ge 22%"}, {"frequency_cm-1": 249, "symmetry": "A′", "allowed_in": "Raman and infrared", "gruneisen_parameter": 1.47, "slope_cm-1_per_GPa": 3.8, "kinetic_energy_and_motion": "P 33%, Si 26%, Ge 22%"}, {"frequency_cm-1": 323, "symmetry": "A′", "allowed_in": "Raman and infrared", "gruneisen_parameter": 1.61, "slope_cm-1_per_GPa": 5.3, "kinetic_energy_and_motion": "P 97%; stretches Cu–P"}, {"frequency_cm-1": 326, "symmetry": "A″", "allowed_in": "Raman and infrared", "gruneisen_parameter": 1.83, "slope_cm-1_per_GPa": 6.1, "kinetic_energy_and_motion": "P 73%, Cu 26%; stretches Cu–P"}, {"frequency_cm-1": 353, "symmetry": "A″", "allowed_in": "Raman and infrared", "gruneisen_parameter": 1.42, "slope_cm-1_per_GPa": 5.1, "kinetic_energy_and_motion": "P 76%, Ge 23%"}, {"frequency_cm-1": 360, "symmetry": "A′", "allowed_in": "Raman and infrared", "gruneisen_parameter": 1.25, "slope_cm-1_per_GPa": 4.6, "kinetic_energy_and_motion": "P 97%"}, {"frequency_cm-1": 376, "symmetry": "A′", "allowed_in": "Raman and infrared", "gruneisen_parameter": 1.31, "slope_cm-1_per_GPa": 5.0, "kinetic_energy_and_motion": "P 76%, Ge 18%"}, {"frequency_cm-1": 386, "symmetry": "A′", "allowed_in": "Raman and infrared", "gruneisen_parameter": 1.37, "slope_cm-1_per_GPa": 5.4, "kinetic_energy_and_motion": "P 73%, Ge 23%"}, {"frequency_cm-1": 425, "symmetry": "A″", "allowed_in": "Raman and infrared", "gruneisen_parameter": 1.59, "slope_cm-1_per_GPa": 6.9, "kinetic_energy_and_motion": "Si 51%, P 48%; stretches Si–P"}, {"frequency_cm-1": 473, "symmetry": "A′", "allowed_in": "Raman and infrared", "gruneisen_parameter": 1.26, "slope_cm-1_per_GPa": 6.1, "kinetic_energy_and_motion": "Si 52%, P 47%; stretches Si–P"}, {"frequency_cm-1": 504, "symmetry": "A′", "allowed_in": "Raman and infrared", "gruneisen_parameter": 1.21, "slope_cm-1_per_GPa": 6.2, "kinetic_energy_and_motion": "Si 56%, P 44%; stretches Si–P"}], "bulk_modulus_GPa": 98, "percent_change_of_axes_for_1_percent_of_volume": {"a": 0.32, "b": 0.34, "c": 0.34}}, "structure": {"cell": {"a": 12.36, "b": 3.73, "c": 5.319, "beta": 115.37}, "sites": [["Cu", "2a", 0, 0, 0], ["Ge", "2a", 0.3354, 0, 0.3246], ["Si", "2a", 0.6616, 0, 0.6485], ["P", "2a", 0.1611, 0, 0.9029], ["P", "2a", 0.5031, 0, 0.2412], ["P", "2a", 0.8335, 0, 0.5943]], "relaxed_in": "r²SCAN", "starting_structure": "a calculated one from the Open Quantum Materials Database"}, "ground_state": {"method": "r²SCAN", "program": "dft", "energy_above_hull_meV_per_atom": 7, "magnetic_order": "none"}, "notes_on_the_results": {"notes": ["If it's really a metal, free electrons largely hide the infrared lines.", "A separate calculation of its harmonic spectrum, by frozen waves, found no imaginary mode at its own wavevectors.", "The remaining notes are on the crystal's structure and ground state.", "The ground state's bands, in r²SCAN, touch or overlap only slightly, and that functional can close a real gap."]}, "run_times": {"this_property": ["r²SCAN relaxation in a fixed cell, 7 runs (6 atoms, 960 k-points): from 18 s (3 steps) to 36 s (4 steps) on 16 vCPUs (AMD EPYC), summing to 2.9 min.", "r²SCAN DFPT Γ-point phonons with their ground state, 3 runs (6 atoms, 960 k-points): 12 to 14 min each on 16 vCPUs (AMD EPYC), summing to 39 min.", "Together these used 11 vCPU-hours."]}}